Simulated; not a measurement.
{"formula": "CuInHfSeS2", "space_group": "Cmcm", "property": "Bader charges", "method": {"name": "r²SCAN, with Bader's analysis of the density", "program": "our DFT code", "known_error": "In our tests on over 100 crystals, our DFT code's and VASP's mean charges of an element differed by 0.01 e in the median, and by about 0.3 e at most, in perchlorates, where our DFT code's match a calculation with all the electrons."}, "notes": ["A Bader charge is not an oxidation state: in a salt it's usually smaller, and in an alloy it also counts how the atoms share the space.", "Our own script averages the atoms' charges, and gives any maximum of the density on a bond between two like atoms of a non-metal or metalloid to those atoms.", "The values leave out spin–orbit coupling.", "The remaining notes are on the crystal's structure and ground state.", "r²SCAN puts Cu's and Ag's filled d levels too high, so such a compound's gap is typically 0.6 to 1.1 eV too narrow, and can close."], "values": {"mean_charges_e": {"Cu": 0.39, "In": 0.74, "Hf": 2.16, "Se": -1.01, "S": -1.14}, "mean_basin_volumes_Å3": {"Cu": 12.7, "In": 27.1, "Hf": 12.6, "Se": 26.4, "S": 27.1}}, "structure": {"cell": {"a": 3.715, "b": 14.321, "c": 9.993}, "sites": [["Cu", "4c", 0, 0.4604, 0.25], ["In", "4c", 0, 0.7548, 0.25], ["Hf", "4a", 0, 0, 0], ["Se", "4c", 0, 0.072, 0.25], ["S", "8f", 0, 0.3815, 0.0532]], "relaxed_in": "r²SCAN", "starting_structure": "a calculated one from the Open Quantum Materials Database"}, "ground_state": {"method": "r²SCAN", "program": "our DFT code", "energy_above_hull_meV_per_atom": 105, "magnetic_order": "none"}, "run_times": {"this_property": ["Our DFT code, r²SCAN single point with Bader charges (12 atoms, 144 k-points): 27 s on 4 vCPUs (AMD EPYC)."]}}